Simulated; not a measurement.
{"formula": "YPSe2S2", "space_group": "P-1", "property": "Bader charges", "method": {"name": "r²SCAN+rVV10, with Bader's analysis of the density", "program": "our DFT code", "known_error": "In our tests on over 100 crystals, our DFT code's and VASP's mean charges of an element differed by 0.01 e in the median, and by about 0.3 e at most, in perchlorates, where our DFT code's match a calculation with all the electrons."}, "notes": ["Sites are numbered by element in the order of the structure's list, and are given only where an element's atoms differ by 0.05 e or more.", "A Bader charge is not an oxidation state: in a salt it's usually smaller, and in an alloy it also counts how the atoms share the space.", "Our own script averages the atoms' charges, and gives any maximum of the density on a bond between two like atoms of a non-metal or metalloid to those atoms.", "The remaining notes are on the crystal's structure and ground state.", "The gap in r²SCAN+rVV10 is typically 20 to 30% too narrow, by our tests."], "caution": "The crystal's structure or ground state is in some doubt; see the notes after the results.", "values": {"mean_charges_e": {"Y": 2.0, "P": 0.97, "Se": -0.57, "S": -0.91}, "charges_of_unlike_sites_e": {"Se1": -0.65, "Se2": -0.49}, "mean_basin_volumes_Å3": {"Y": 15.0, "P": 12.5, "Se": 33.6, "S": 28.9}}, "structure": {"cell": {"a": 6.529, "b": 6.708, "c": 7.061, "alpha": 87.33, "beta": 88.65, "gamma": 82.36}, "sites": [["Y", "2i", 0.2104, 0.2001, 0.0619], ["P", "2i", 0.3, 0.7634, 0.7973], ["Se", "2i", 0.1113, 0.5172, 0.7576], ["Se", "2i", 0.4324, 0.26, 0.3892], ["S", "2i", 0.0848, 0.0139, 0.7453], ["S", "2i", 0.3862, 0.7753, 0.0767]], "relaxed_in": "r²SCAN+rVV10", "starting_structure": "a calculated one from the Open Quantum Materials Database"}, "ground_state": {"method": "r²SCAN+rVV10", "program": "our DFT code", "energy_above_hull_meV_per_atom": 12, "magnetic_order": "none"}, "notes_on_the_results": {"notes": ["The remaining notes are on the crystal's structure and ground state.", "Another structure of this formula, one from OQMD in space group P-1 too but with its atoms arranged differently, lies 8 meV per atom below the crystal."]}, "run_times": {"this_property": ["Our DFT code, r²SCAN+rVV10 single point with Bader charges (12 atoms, 144 k-points): 14 s on 16 vCPUs (AMD EPYC)."]}}